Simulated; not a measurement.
{"formula": "TlAgHfS3", "space_group": "P2_1/m", "property": "electric field gradients and quadrupole couplings", "method": {"name": "r²SCAN", "program": "dft", "known_error": "In our tests on 74 crystals, 83 quadrupole couplings of various elements lay typically 10% from the measured ones, and within 25% four times in five, though small ones can be far off."}, "notes": ["The gradients are for atoms at rest. Vzz is the tensor's principal value of largest size. A coupling is the size of eQVzz/h, for the isotope's tabulated quadrupole moment Q (Stone, IAEA, INDC(NDS)-0833, 2021). A site's number counts its element's sites in the structure's order.", "Spin–orbit coupling is left out, which can move the gradients at and beside Tl and Hf. In our tests it moved some heavy elements' by next to nothing, and Bi's in Bi₂Se₃ by over half.", "We haven't compared a gradient at Tl with measurement, so the known error doesn't cover it.", "The remaining notes are on the crystal's structure and ground state.", "r²SCAN puts Cu's and Ag's filled d levels too high, so such a compound's gap is typically 0.6 to 1.1 eV too narrow, and can close."], "caution": "Some of these results are doubtful; see the notes after them.", "structure": {"cell": {"a": 7.929, "b": 3.785, "c": 9.856, "beta": 109.16}, "sites": [["Tl", "2e", 0.2256, 0.25, 0.1979], ["Ag", "2e", 0.4464, 0.25, 0.8903], ["Hf", "2e", 0.81, 0.25, 0.3469], ["S", "2e", 0.3948, 0.25, 0.628], ["S", "2e", 0.7713, 0.25, 0.0838], ["S", "2e", 0.9534, 0.25, 0.626]], "relaxed_in": "r²SCAN", "starting_structure": "a calculated one from the Open Quantum Materials Database"}, "values": {"sites": {"Tl": {"Vzz_1e21_V_per_m2": -7.17, "asymmetry": 0.42}, "Ag": {"Vzz_1e21_V_per_m2": -2.84, "asymmetry": 0.61}, "Hf": {"Vzz_1e21_V_per_m2": -9.34, "asymmetry": 0.97, "isotope": "177Hf", "quadrupole_coupling_size_MHz": 761, "highest_NQR_line_MHz": 146}, "S1": {"Vzz_1e21_V_per_m2": 5.13, "asymmetry": 0.4, "Vzz_axis": "at 15° to its shortest bond (to Ag)", "isotope": "33S", "quadrupole_coupling_size_MHz": 8.6, "highest_NQR_line_MHz": 4.42}, "S2": {"Vzz_1e21_V_per_m2": 6.8, "asymmetry": 0.1, "Vzz_axis": "at 80° to its shortest bond (to Hf)", "isotope": "33S", "quadrupole_coupling_size_MHz": 11.4, "highest_NQR_line_MHz": 5.72}, "S3": {"Vzz_1e21_V_per_m2": -1.36, "asymmetry": 0.99, "isotope": "33S", "quadrupole_coupling_size_MHz": 2.29, "highest_NQR_line_MHz": 1.32}}}, "ground_state": {"method": "r²SCAN", "program": "dft", "energy_above_hull_meV_per_atom": 9, "magnetic_order": "none"}, "notes_on_the_results": {"notes": ["By Löwdin's projections, S1's p orbital along the axis of Vzz holds 1.53 electrons, and the two across it 1.58 each on average; S2's p orbital along the axis of Vzz holds 1.53 electrons, and the two across it 1.62 each on average; S3's p orbital along the axis of Vzz holds 1.59 electrons, and the two across it 1.56 each on average. These counts move charge from anions to cations, so they compare only between sites with like neighbours, and to about 0.03 electron. In our tests an imbalance of under 0.2 electron followed the gradient poorly.", "Where the asymmetry is near 1, Vzz's sign and axis say little."]}, "run_times": {"this_property": ["r²SCAN single point with electric field gradients (12 atoms, 140 k-points): 31 s on 4 vCPUs (Intel Xeon).", "r²SCAN single point (12 atoms, 140 k-points): 41 s on 4 vCPUs (Intel Xeon).", "Together these used 4.8 vCPU-minutes."]}}